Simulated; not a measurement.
{"material": "amorphous SiO₂/largely crystalline HfO₂ with an oxide layer of Zr, at 3.6×10¹⁴ cations/cm²", "family": "thinner and thicker dipole layers between amorphous silica and largely crystalline hafnia", "design": {"dopant": "Zr", "codopant": null, "share": 50, "cations": 4}, "added_cations_1e14_per_cm2": {"Zr": 3.63}, "method": "Learned potentials made this structure. NEP89 quenched the two films, and PET-MAD relaxed them, and then, with every mass set to 25 u, melted the middle of the stack at 5000 K, held it at 3200 K for 4.5 ps, cooled it to 1400 K in 9 ps and then to 100 K, and relaxed it. r²SCAN at 500 eV (PAW, Γ point, dipole correction) then relaxed it for up to 12 steps, towards 0.12 eV/Å. Atoms tagged 0 stayed where the potentials put them, and those tagged 2 moved as one body. The undoped stacks' and crystalline oxides' values were calculated beforehand in the DFT code, with the same PAW files. A threshold shift is the vacuum step of a blank, which is the same stack with a layer of HfO₂, less this stack's. The blank's layer has as many cations as this one. What HSE06 adds to the blank is taken from a blank with eight. No cell was tested for whether bonds still join the silica to the hafnia.", "check_against_measurements": "At this dose the method failed its check. With La, Al and Y, mean shifts from the blank were 0.165 V off, where predicting no shift gives 0.166, though the three came out in the measured order. From the stack with no layer, which wasn't the check's zero, they were 0.05 V off. The measured values were interpolated or scaled from other doses, and the other elements and quantities are unchecked at this one. No measured shift was compared for Zr.", "limits": "There is no silicon channel, gate metal or fixed charge, and the layer was put at the interface by hand. The potentials have no explicit long-range electrostatics. PET-MAD's energies favour large dipoles more than r²SCAN's do, so it probably exaggerates differences between layers. The slab's free faces can set its gap. The melt's height is fixed by an assumed volume for each oxide, which the added thickness mostly repeats.", "note": "This is one small glass. Its step scatters from glass to glass by 0.6 to 1.2 V, depending on the layer, so only the mean of many is a prediction. A state's shares are as the DFT code divides it among the atoms, and another division would give other shares.", "zero_of_the_shifts": "The blank only adds HfO₂ to HfO₂, which should shift nothing, yet its vacuum step lies 0.21 ± 0.05 V from that of the stack with no layer, for an unknown cause. So the zero of these shifts is unsure by about that much, and those from the blank were mostly more negative than the measured ones. This layer's mean shift is negative from the blank and positive from the stack with no layer, so the calculation doesn't show which way it moves a threshold.", "threshold_shift_of_all_cells_V": {"mean": -0.005, "standard_error": 0.066, "cells": 126, "mean_from_the_stack_with_no_layer": 0.207}, "r2SCAN": {"vacuum_step_hafnia_less_silica_eV": -1.123, "slab_gap_eV": 4.309, "highest_filled_state_shares": {"Si": 0.0, "O": 0.95, "Hf": 0.05, "Zr": 0.0}, "lowest_empty_state_shares": {"Si": 0.0, "O": 0.45, "Hf": 0.54, "Zr": 0.0}, "threshold_shift_V": -0.479, "largest_force_left_eV_per_angstrom": 0.112, "dopants": {"Zr": {"effective_coordination_number": 4.99, "oxygen_bond_angstrom": 2.05, "share_of_its_oxygens_on_Si": 0.5, "share_of_its_oxygens_on_Hf": 0.5}}, "Si_O_Si_bridges": 40, "oxygens_on_one_Si": 16, "O_O_bonds": 0}, "structure_from_the_learned_potentials": {"cell_angstrom": [10.5, 10.5, 28.0], "elements": "Si Si O O Si O O Si O Si Si Si O O O O Si Si O O O O Si O O O O O Si O Si O O O O O Si O Si O Si O O O O O O O O O Si O Si Si Si Si O Si O O O O O Si Si O O O O O O Si O O O O O O Hf O O O O O Hf O O Hf O Hf O O Hf O O O Hf Hf O Hf Hf O O Hf O O O O Hf Hf O Hf Hf Hf O O O O Hf O O O O O O O Hf O Hf Hf O O Hf O O O O Hf Hf Hf O Hf O O Zr Zr O Zr O O Zr O O O O O", "tags": "100111101110010111010010101001011010100111000111111010001110000100111010112212212112222221111121121222211212222121211112221111112122212121211122111111111111", "positions_angstrom": [[0.954, 4.516, 18.015], [10.06, 7.42, 6.355], [2.42, 7.739, 7.493], [3.946, 8.29, 9.878], [8.532, 2.34, 15.541], [0.788, 3.417, 9.593], [7.507, 5.908, 10.046], [6.4, 3.985, 6.901], [4.846, 0.895, 18.267], [4.986, 4.328, 11.287], [9.064, 0.907, 11.781], [7.18, 6.887, 6.048], [9.618, 8.591, 7.406], [4.036, 3.397, 12.258], [2.889, 2.609, 8.417], [0.736, 9.275, 9.759], [10.246, 3.525, 10.811], [7.481, 4.343, 9.714], [6.654, 5.325, 5.958], [0.035, 4.908, 11.599], [2.307, 5.9, 5.697], [6.117, 7.909, 5.318], [7.844, 7.016, 11.135], [0.992, 3.598, 6.891], [4.089, 4.555, 9.984], [8.722, 7.001, 5.489], [0.857, 7.563, 11.849], [6.251, 1.048, 8.465], [8.091, 9.01, 7.771], [7.906, 6.506, 12.68], [3.432, 8.661, 8.343], [2.191, 0.756, 10.698], [8.073, 0.895, 13.03], [0.709, 1.144, 8.339], [6.325, 3.652, 10.652], [4.889, 4.062, 7.471], [0.752, 6.057, 12.518], [2.571, 5.163, 8.172], [4.986, 8.916, 5.943], [2.265, 5.481, 12.773], [1.582, 0.115, 9.33], [9.144, 7.805, 10.648], [0.806, 8.001, 5.451], [0.138, 6.085, 7.116], [6.625, 2.439, 6.32], [9.929, 10.011, 11.829], [8.033, 1.062, 10.511], [10.452, 6.15, 13.901], [10.135, 2.151, 11.7], [8.821, 3.64, 10.13], [5.026, 8.777, 11.001], [2.778, 10.134, 8.336], [10.45, 8.675, 11.053], [1.266, 2.675, 8.226], [3.678, 4.028, 8.537], [6.469, 0.862, 6.84], [6.448, 7.909, 11.215], [2.929, 4.086, 13.318], [1.952, 2.813, 13.39], [7.447, 4.266, 8.1], [7.717, 10.283, 6.784], [4.834, 8.659, 7.549], [3.55, 8.438, 5.256], [6.88, 0.262, 9.738], [1.484, 5.181, 6.946], [7.299, 7.582, 7.534], [5.238, 5.612, 12.197], [7.684, 9.448, 9.242], [8.591, 3.74, 14.766], [5.354, 0.035, 5.915], [6.832, 8.803, 14.241], [2.321, 7.546, 5.878], [10.436, 9.634, 17.062], [7.532, 4.523, 19.133], [3.554, 4.41, 22.693], [5.999, 7.904, 22.74], [5.214, 10.201, 15.69], [6.319, 6.152, 20.928], [7.436, 0.904, 21.208], [2.039, 7.752, 15.544], [3.598, 6.149, 20.732], [7.552, 9.602, 17.033], [2.294, 8.158, 18.97], [8.853, 9.652, 20.731], [7.436, 4.404, 21.214], [8.807, 7.905, 22.689], [3.553, 0.905, 22.683], [2.187, 7.902, 21.21], [5.994, 0.9, 22.733], [8.681, 5.711, 14.708], [2.45, 9.884, 16.884], [2.248, 10.368, 13.868], [8.984, 9.605, 18.589], [0.299, 3.138, 17.398], [8.8, 0.906, 22.685], [4.506, 8.626, 12.525], [1.09, 8.034, 17.387], [10.101, 6.152, 22.317], [7.681, 8.026, 19.187], [2.188, 4.404, 21.214], [4.852, 9.65, 22.312], [6.318, 2.654, 20.926], [1.073, 9.653, 20.93], [3.135, 6.068, 15.833], [10.09, 4.799, 18.876], [5.998, 4.399, 22.744], [2.212, 4.147, 18.988], [8.846, 2.658, 20.732], [4.85, 6.151, 22.32], [2.184, 0.904, 21.213], [3.597, 2.66, 20.734], [8.59, 6.298, 18.485], [7.439, 7.902, 21.214], [3.493, 2.494, 18.46], [1.068, 6.152, 20.923], [10.073, 1.04, 18.616], [1.372, 5.74, 17.029], [6.669, 6.433, 17.565], [9.135, 2.852, 18.707], [8.805, 4.41, 22.69], [3.6, 9.65, 20.728], [1.067, 2.653, 20.923], [2.344, 0.863, 19.116], [6.78, 6.384, 15.006], [4.52, 7.522, 15.054], [5.09, 3.673, 18.279], [0.839, 1.084, 16.981], [7.103, 1.496, 15.3], [10.1, 9.652, 22.319], [5.405, 5.499, 18.746], [0.749, 7.9, 22.74], [0.743, 0.904, 22.742], [4.849, 2.653, 22.319], [4.965, 8.577, 17.751], [0.748, 4.4, 22.74], [9.126, 6.29, 16.524], [3.556, 7.903, 22.682], [3.631, 9.701, 18.618], [10.098, 2.653, 22.317], [6.251, 8.08, 16.299], [7.973, 2.578, 17.116], [6.558, 0.849, 17.263], [6.323, 9.651, 20.92], [8.846, 6.154, 20.732], [6.374, 0.219, 13.873], [3.346, 9.363, 15.106], [3.581, 4.509, 14.727], [5.897, 7.142, 13.317], [4.022, 6.036, 17.5], [5.631, 10.264, 10.661], [2.838, 1.219, 12.549], [4.711, 0.898, 13.095], [9.884, 1.475, 15.599], [10.071, 7.75, 18.663], [7.591, 0.844, 19.038], [2.571, 2.148, 16.788]]}, "structure_after_r2SCAN": {"cell_angstrom": [10.5, 10.5, 28.0], "elements": "Si Si O O Si O O Si O Si Si Si O O O O Si Si O O O O Si O O O O O Si O Si O O O O O Si O Si O Si O O O O O O O O O Si O Si Si Si Si O Si O O O O O Si Si O O O O O O Si O O O O O O Hf O O O O O Hf O O Hf O Hf O O Hf O O O Hf Hf O Hf Hf O O Hf O O O O Hf Hf O Hf Hf Hf O O O O Hf O O O O O O O Hf O Hf Hf O O Hf O O O O Hf Hf Hf O Hf O O Zr Zr O Zr O O Zr O O O O O", "tags": "100111101110010111010010101001011010100111000111111010001110000100111010112212212112222221111121121222211212222121211112221111112122212121211122111111111111", "positions_angstrom": [[0.73, 4.745, 17.946], [10.06, 7.42, 6.355], [2.42, 7.739, 7.493], [3.927, 8.314, 9.876], [8.342, 2.531, 15.478], [0.776, 3.424, 9.586], [7.471, 5.932, 10.063], [6.4, 3.985, 6.901], [4.619, 1.146, 18.155], [4.971, 4.376, 11.296], [9.04, 0.948, 11.775], [7.18, 6.887, 6.048], [9.618, 8.591, 7.406], [3.999, 3.498, 12.289], [2.889, 2.609, 8.417], [0.693, 9.297, 9.746], [10.238, 3.555, 10.809], [7.466, 4.366, 9.721], [6.654, 5.325, 5.958], [0.038, 4.942, 11.58], [2.307, 5.9, 5.697], [6.117, 7.909, 5.318], [7.781, 7.068, 11.135], [0.992, 3.598, 6.891], [4.079, 4.561, 9.98], [8.722, 7.001, 5.489], [0.801, 7.606, 11.824], [6.251, 1.048, 8.465], [8.091, 9.01, 7.771], [7.841, 6.61, 12.693], [3.432, 8.661, 8.343], [2.152, 0.784, 10.668], [8.002, 0.96, 12.985], [0.709, 1.144, 8.339], [6.309, 3.679, 10.666], [4.889, 4.062, 7.471], [0.707, 6.112, 12.503], [2.571, 5.163, 8.172], [4.986, 8.916, 5.943], [2.237, 5.602, 12.775], [1.567, 0.113, 9.316], [9.085, 7.849, 10.643], [0.806, 8.001, 5.451], [0.138, 6.085, 7.116], [6.625, 2.439, 6.32], [9.888, 10.046, 11.831], [8.058, 1.086, 10.465], [10.392, 6.205, 13.878], [10.125, 2.18, 11.702], [8.81, 3.677, 10.139], [4.989, 8.841, 10.989], [2.778, 10.134, 8.336], [10.397, 8.716, 11.041], [1.266, 2.675, 8.226], [3.678, 4.028, 8.537], [6.469, 0.862, 6.84], [6.386, 7.955, 11.197], [2.891, 4.204, 13.331], [1.871, 2.966, 13.373], [7.447, 4.266, 8.1], [7.717, 10.283, 6.784], [4.834, 8.659, 7.549], [3.55, 8.438, 5.256], [6.888, 0.277, 9.733], [1.484, 5.181, 6.946], [7.299, 7.582, 7.534], [5.225, 5.682, 12.17], [7.663, 9.449, 9.234], [8.418, 3.935, 14.708], [5.354, 0.035, 5.915], [6.706, 8.937, 14.184], [2.321, 7.546, 5.878], [10.278, 9.875, 17.033], [7.318, 4.767, 19.058], [3.321, 4.674, 22.614], [5.767, 8.168, 22.661], [5.088, 10.363, 15.599], [6.086, 6.416, 20.849], [7.203, 1.168, 21.129], [1.889, 7.958, 15.496], [3.366, 6.413, 20.653], [7.39, 9.841, 16.95], [2.082, 8.41, 18.893], [8.62, 9.916, 20.652], [7.204, 4.667, 21.135], [8.574, 8.168, 22.61], [3.32, 1.169, 22.604], [1.955, 8.165, 21.131], [5.762, 1.164, 22.654], [8.577, 5.894, 14.67], [2.294, 10.125, 16.799], [2.083, 10.516, 13.831], [8.788, 9.856, 18.519], [0.069, 3.368, 17.339], [8.568, 1.17, 22.606], [4.43, 8.718, 12.492], [0.884, 8.244, 17.32], [9.868, 6.416, 22.238], [7.467, 8.287, 19.106], [1.955, 4.667, 21.135], [4.62, 9.914, 22.233], [6.085, 2.918, 20.847], [0.84, 9.917, 20.851], [2.953, 6.248, 15.767], [9.876, 5.047, 18.813], [5.766, 4.663, 22.665], [1.982, 4.384, 18.922], [8.614, 2.921, 20.653], [4.617, 6.414, 22.241], [1.952, 1.168, 21.133], [3.365, 2.924, 20.654], [8.392, 6.55, 18.428], [7.206, 8.166, 21.134], [3.288, 2.748, 18.388], [0.836, 6.415, 20.844], [9.839, 1.29, 18.565], [1.174, 5.947, 16.949], [6.474, 6.672, 17.523], [8.894, 3.1, 18.632], [8.572, 4.674, 22.611], [3.368, 9.914, 20.648], [0.835, 2.916, 20.844], [2.104, 1.114, 19.014], [6.662, 6.547, 14.991], [4.38, 7.677, 15.009], [4.868, 3.942, 18.224], [0.659, 1.321, 16.964], [6.929, 1.681, 15.199], [9.867, 9.915, 22.24], [5.184, 5.76, 18.685], [0.517, 8.164, 22.661], [0.511, 1.168, 22.662], [4.617, 2.916, 22.24], [4.776, 8.837, 17.67], [0.515, 4.664, 22.661], [8.974, 6.561, 16.469], [3.324, 8.167, 22.603], [3.425, 9.949, 18.539], [9.866, 2.917, 22.238], [6.105, 8.288, 16.25], [7.748, 2.79, 17.032], [6.348, 1.065, 17.175], [6.091, 9.915, 20.841], [8.614, 6.418, 20.652], [6.26, 0.346, 13.801], [3.203, 9.527, 15.063], [3.527, 4.657, 14.737], [5.783, 7.241, 13.314], [3.797, 6.303, 17.448], [5.633, 10.314, 10.665], [2.706, 1.34, 12.523], [4.571, 0.97, 13.023], [9.691, 1.671, 15.568], [9.868, 7.999, 18.607], [7.352, 1.093, 18.954], [2.365, 2.425, 16.722]]}, "run_times": ["melt and quench of 2 cells with the learned potential PET-MAD, 64 runs (156 atoms): 1,876 to 5,556 s each on 4 vCPUs (AMD EPYC, Intel Xeon).", "r²SCAN relaxation, 128 runs (156 atoms): 100 to 693 s each on 16 vCPUs (AMD EPYC, Intel Xeon).", "HSE06 single point, 4 runs (156 atoms): 367 to 879 s each on 16 vCPUs (AMD EPYC, Intel Xeon)."]}